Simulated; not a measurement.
{"formula": "Li4MgNi3O8", "space_group": "P2/c", "property": "effective masses", "method": {"name": "r²SCAN+U without spin–orbit coupling or phonons, as the bare bands' conductivity masses, averaged over each edge's carriers at 300 K", "program": "The DFT code and BoltzTraP2 26.3.1", "known_error": "We have no test on magnets, whose masses depend strongly on the functional and the U."}, "notes": ["A carrier's mass is the harmonic mean over directions.", "The distance to the next band is the least at one k-point, among the states within 0.1 eV of the edge.", "A density-of-states mass is that of one band with both spins which would hold as many carriers.", "The moments are held in their order, which a real crystal may have lost at 300 K. Another order, even of nearly the same energy, can halve or double a heavy mass.", "The calculated cell is nearly 8 copies of a smaller one. That folds the bands, so the next band can be the same one, brought from another wavevector.", "These masses can depend strongly on the U, and with the same U two codes differed by a quarter in one of our tests. Real carriers in such a crystal may hop as small polarons, which are left out.", "The remaining notes are on the crystal's structure and ground state.", "In our tests on oxides, the gap in r²SCAN with a U missed measured ones by 0.5 eV on average, and was about as often too wide as too narrow.", "r²SCAN+U can choose the wrong magnetic order, or give one to a crystal that really has none."], "caution": "Some of these results are doubtful; see the notes after them.", "structure": {"cell": {"a": 5.729, "b": 5.708, "c": 9.941, "beta": 124.69}, "sites": [["Li", "2a", 0, 0, 0], ["Li", "2c", 0, 0.5, 0], ["Li", "2e", 0, 0.2431, 0.25], ["Li", "2e", 0, 0.7492, 0.25], ["Mg", "2f", 0.5, 0.2516, 0.25], ["Ni", "2b", 0.5, 0.5, 0], ["Ni", "2d", 0.5, 0, 0], ["Ni", "2f", 0.5, 0.7522, 0.25], ["O", "4g", 0.2546, 0.2267, 0.4947], ["O", "4g", 0.2822, 0.4846, 0.7651], ["O", "4g", 0.2824, 0.2481, 0.0021], ["O", "4g", 0.2859, 0.0123, 0.77]], "relaxed_in": "r²SCAN+U (U = 2.4 eV on Ni)", "starting_structure": "a calculated one from the Materials Project"}, "values": {"electron_mass_mₑ": 2.0, "electron_masses_by_direction_mₑ": {"along b": 1.6, "at 5° from c": 1.9, "at 5° from the normal to the bc plane": 2.5}, "electron_density_of_states_mass_mₑ": 1.8, "effective_density_of_conduction_states_at_300_K_per_cm3": 6.2e+19, "distance_to_the_next_conduction_band_of_its_spin_eV": 0.0, "distance_to_the_conduction_bottom_of_the_other_spin_eV": 0.42, "hole_mass_mₑ": 1.4, "hole_masses_by_direction_mₑ": {"at 8° from the normal to the ab plane": 0.74, "at 8° from a": 2.3, "along b": 2.6}, "hole_density_of_states_mass_mₑ": 1.0, "effective_density_of_valence_states_at_300_K_per_cm3": 2.5e+19, "distance_to_the_next_valence_band_of_its_spin_eV": 0.15, "distance_to_the_valence_top_of_the_other_spin_eV": 1.0}, "ground_state": {"method": "r²SCAN+U", "program": "dft", "energy_above_hull_meV_per_atom": 16, "magnetic_order": "ferromagnetic"}, "notes_on_the_results": {"notes": ["The gap of these bands, 0.43 eV, is well under HSE06's, 1.81, but HSE06 can overstate the gaps of such compounds, so either may be the nearer.", "The real crystal may be a metal, without these band edges."]}, "run_times": {"this_property": ["r²SCAN+U single point with band energies, 6 runs (32 atoms, 160 k-points, spin-polarised): from 38 s (bands at 1 k-point) to 2.6 min (bands at 285 k-points) on 16 vCPUs (Intel Xeon), summing to 8.8 min.", "BoltzTraP2, band interpolation and Boltzmann transport (32 atoms, 10 bands, 554 irreducible k-points): 11 s on 4 vCPUs (AMD EPYC).", "Together these used 2.4 vCPU-hours."]}}